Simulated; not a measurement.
{"formula": "MoS2", "space_group": "P-6m2", "property": "effective masses", "method": {"name": "r²SCAN+rVV10 without spin–orbit coupling or phonons, as the bare bands' conductivity masses, averaged over each edge's carriers at 300 K", "program": "The DFT code and BoltzTraP2 26.3.1", "known_error": "In our tests against HSE06 with spin–orbit coupling, r²SCAN's mean masses were 8% off for the electrons of 12 semiconductors and 13% off for the holes of nine, which were mostly too light."}, "notes": ["A carrier's mass is the harmonic mean over directions.", "The distance to the next band is the least at one k-point, among the states within 0.1 eV of the edge.", "The remaining notes are on the crystal's structure and ground state.", "The gap in r²SCAN+rVV10 is typically 20 to 30% too narrow, by our tests."], "structure": {"cell": {"a": 3.171, "c": 6.81}, "sites": [["Mo", "1a", 0, 0, 0], ["S", "2h", "1/3", "2/3", 0.2285]], "relaxed_in": "r²SCAN+rVV10", "starting_structure": "a calculated one from the Alexandria database"}, "values": {"electron_mass_mₑ": 0.73, "electron_masses_by_direction_mₑ": {"in the ab plane": 0.5, "along c": 6.5}, "electron_density_of_states_mass_mₑ": 3.2, "effective_density_of_conduction_states_at_300_K_per_cm3": 1.4e+20, "conduction_bottom_at": "K", "distance_to_the_next_conduction_band_eV": 0.65, "hole_mass_mₑ": 1.0, "hole_masses_by_direction_mₑ": {"in the ab plane": 1.2, "along c": 0.74}, "hole_density_of_states_mass_mₑ": 1.0, "effective_density_of_valence_states_at_300_K_per_cm3": 2.7e+19, "valence_top_at": "A", "distance_to_the_next_valence_band_eV": 1.85}, "measured": ["Measured on MoS2 (P63/mmc): electron mass 0.85 m_e (approximate, electron-doped surface layer, density of order 1e13 cm-2, ARPES).", "Measured on MoS2 (2H, P63/mmc): hole mass 0.8 m_e (in the basal plane, 20 K, ARPES)."], "ground_state": {"method": "r²SCAN+rVV10", "program": "dft", "energy_above_hull_meV_per_atom": 25, "magnetic_order": "none"}, "notes_on_the_results": {"notes": ["The remaining notes are on the crystal's structure and ground state.", "The crystal lies 25 meV per atom above another structure of this formula, a measured one (COD 1531960) in space group P6_3/mmc."]}, "run_times": {"this_property": ["r²SCAN+rVV10 single point with band energies, 6 runs (3 atoms, 196 k-points): from 6 s (bands at 5 k-points) to 9 s (bands at 241 k-points) on 4 vCPUs (AMD EPYC), summing to 47 s.", "BoltzTraP2, band interpolation and Boltzmann transport (3 atoms, 2 bands, 535 irreducible k-points): 78 s on 4 vCPUs (AMD EPYC).", "Together these used 8.3 vCPU-minutes."]}}